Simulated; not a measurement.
{"formula": "Li3Bi2PuS6", "space_group": "C2/m", "property": "refractive index and optical absorption", "method": {"name": "r²SCAN by independent particles, moved to HSE06's gap, without excitons, local fields, phonons or spin–orbit coupling", "program": "dft", "known_error": "We have no test on magnets, and in our tests on 54 other crystals with direct gaps over 1.2 eV, it missed the refractive index measured below the gap by 3% on average."}, "notes": ["Spin–orbit coupling, which is left out, splits a partly filled f shell, and may change the gap and this spectrum markedly.", "The onsets share the error of HSE06's gap. We have no test on such magnets, and in our tests on four magnetic dioxides of actinides HSE06 missed the measured gap by 0.3 eV on average.", "The remaining notes are on the crystal's structure and ground state.", "A partly filled 5f shell has several states in r²SCAN, and a calculation can end in one that is up to 0.1 eV per atom above the lowest, with another gap and another ranking of the magnetic orders.", "r²SCAN puts the filled 5f levels of plutonium too high and the empty ones too low, so the real gap may be much wider than r²SCAN's.", "The ground state's two gaps alone don't show whether spin–orbit coupling has inverted the bands.", "With spin–orbit coupling a gap in r²SCAN is usually too narrow, unless the bands are inverted, so it needn't be nearer the real one than the gap without.", "r²SCAN can choose the wrong magnetic order, or give one to a crystal that really has none."], "caution": "Some of these results are doubtful; see the notes after them.", "structure": {"cell": {"a": 6.905, "b": 11.979, "c": 6.676, "beta": 110}, "sites": [["Li", "2a", 0, 0, 0], ["Li", "4g", 0, 0.3203, 0], ["Bi", "4h", 0, 0.1653, 0.5], ["Pu", "2d", 0, 0.5, 0.5], ["S", "4i", 0.2529, 0, 0.7569], ["S", "8j", 0.2479, 0.1659, 0.2408]], "relaxed_in": "r²SCAN", "starting_structure": "a calculated one from the Alexandria database"}, "values": {"refractive_index_at_long_wavelengths": 2.58, "electronic_permittivity": 6.65, "refractive_index_at_589_nm": 2.71, "refractive_index_at_589_nm_by_polarisation": {"perpendicular to the ab plane": 2.63, "at 12° from a": 2.76, "at 12° from b": 2.76}, "birefringence_at_long_wavelengths": 0.112, "birefringence_at_589_nm": 0.133, "abbe_number": null, "onset_of_direct_absorption_at_1_per_μm_eV": 3.48, "onset_above_band_gap_eV": 0.97, "onset_of_direct_absorption_at_10_per_μm_eV": 4.12, "direct_absorption_at_589_nm_per_μm": 0, "efficiency_of_an_ideal_solar_cell_0.5_μm_thick_by_direct_absorption_percent": 2.8}, "ground_state": {"method": "r²SCAN", "program": "dft", "energy_above_hull_meV_per_atom": 3, "magnetic_order": "antiferromagnetic"}, "notes_on_the_results": {"notes": ["Every transition is moved up by 1.58 eV, which makes the least direct gap 2.58 eV, as in HSE06. The band gap in HSE06 is 2.51 eV, and without phonons nothing is absorbed between the two.", "The transition across r²SCAN's least direct gap is forbidden or nearly so: its Kane energy 2|p|²/m is under 0.01 eV. The first transition at that point whose mean Kane energy is 1 eV or more lies 2.48 eV higher.", "Direct absorption that is under 1 per μm, but can still matter in a thick piece, begins at the least direct gap of 2.58 eV.", "Some polarisation reaches 1 per μm at 3.11 eV, and at 3.69 eV all of them do, a spread of 0.58 eV. The first polarisation lies at 49° from c and the last at 23° from c, 26° apart. In between, the strongest absorption falls back to 0.36 per μm, at 3.26 eV.", "Up to 10 eV, the mean ε₂, smoothed by 0.1 eV, has peaks of 19 at 5.9 eV and 6.2 at 9.3 eV.", "The mean index rises by 0.1111 from 656 to 486 nm, for an Abbe number of 15.4, which doesn't count, since the crystal absorbs at or near those wavelengths.", "Sunlight (AM1.5G) offers 6.1 mA/cm² above the band gap of 2.51 eV, of which a film 500 nm thick on a mirror, with no reflection at its front, absorbs 1.4 by direct transitions. With only the radiative loss of a perfect absorber with that gap, a film's efficiency would be 2.8%. That is as uncertain as the absorption near the edge.", "The shift exceeds the gap that it corrects, so the strength of the absorption near the edge is uncertain. Where that absorption is strong, the index is uncertain too, even at long wavelengths. In a magnet one shift for all transitions is crude, and those within an ion's own shell, which colour many such crystals, are missing. Its magnetic order, with its orbitals, has less symmetry than the given structure, and so adds to any difference between polarisations. Domains, or warmth, would average that part out. With Bi and Pu, spin–orbit coupling could lower the edge by anything from almost nothing to about 1.2 eV, and no value from this spectrum is corrected for that. If p, d or f levels of Bi and Pu form a band edge, spin–orbit coupling mixes them, which can brighten a weak or forbidden transition, though not one that parity forbids, and can shrink the spread between polarisations. r²SCAN misplaces the f levels of Pu, so the transitions from or to them are unreliable.", "The remaining notes are on the crystal's structure and ground state.", "The ground state's moments on plutonium are the spins alone, without the orbital moments that spin–orbit coupling brings. The real moments on plutonium, and their order, may be quite different, or they may vanish.", "In its magnetic order, a distortion shifts atoms by up to 0.02 Å, which is averaged out in the structure that is given."]}, "run_times": {"this_property": ["HSE06 single point with band energies, 2 runs (24 atoms, 18 k-points, bands at 7 k-points, spin-polarised): 7.0 to 7.1 min each on 32 vCPUs.", "PBEsol+U single point, 2 runs (24 atoms, 9 k-points, spin-polarised): 24 to 72 s each on 4 vCPUs (Intel Xeon).", "PBEsol+U search for the lowest filling of the orbitals (24 atoms, 9 k-points, spin-polarised, light settings): 3.1 min on 4 vCPUs (Intel Xeon).", "r²SCAN single point with independent-particle optics, 2 runs (24 atoms, 96 k-points, spin-polarised): 3.5 min (1 k-point for the optics, 59 empty bands) and 28 min (122 empty bands, k·p interpolation between the k-points) on 16 vCPUs.", "Together these used 16 vCPU-hours."]}}